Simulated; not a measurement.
{"formula": "CsLiInBr3", "space_group": "P2_1/m", "property": "Bader charges", "method": {"name": "r²SCAN+rVV10, with Bader's analysis of the density", "program": "our DFT code", "known_error": "In our tests on over 100 crystals, our DFT code's and VASP's mean charges of an element differed by 0.01 e in the median, and by about 0.3 e at most, in perchlorates, where our DFT code's match a calculation with all the electrons."}, "notes": ["Sites are numbered by element in the order of the structure's list, and are given only where an element's atoms differ by 0.05 e or more.", "A Bader charge is not an oxidation state: in a salt it's usually smaller, and in an alloy it also counts how the atoms share the space.", "Our own script averages the atoms' charges, and gives any maximum of the density on a bond between two like atoms of a non-metal or metalloid to those atoms.", "The remaining notes are on the crystal's structure and ground state.", "The gap of a halide in r²SCAN+rVV10 is typically 25 to 35% too narrow, by our tests."], "values": {"mean_charges_e": {"Cs": 0.84, "Li": 0.9, "In": 0.7, "Br": -0.81}, "charges_of_unlike_sites_e": {"Br1": -0.89, "Br2": -0.82, "Br3": -0.73}, "mean_basin_volumes_Å3": {"Cs": 38.4, "Li": 3.9, "In": 33.7, "Br": 42.5}}, "structure": {"cell": {"a": 10.134, "b": 4.439, "c": 10.238, "beta": 96.77}, "sites": [["Cs", "2e", 0.1937, 0.25, 0.1484], ["Li", "2e", 0.5931, 0.25, 0.0961], ["In", "2e", 0.1814, 0.25, 0.6222], ["Br", "2e", 0.5156, 0.25, 0.8475], ["Br", "2e", 0.8389, 0.25, 0.1349], ["Br", "2e", 0.8898, 0.25, 0.6054]], "relaxed_in": "r²SCAN+rVV10", "starting_structure": "a calculated one from the Alexandria database"}, "ground_state": {"method": "r²SCAN+rVV10", "program": "our DFT code", "energy_above_hull_meV_per_atom": 69, "magnetic_order": "none"}, "notes_on_the_results": {"notes": ["The basins leave out 11% of the cell, where the density is under 0.001 electrons per bohr³."]}, "run_times": {"this_property": ["Our DFT code, r²SCAN+rVV10 single point with Bader charges (12 atoms, 90 k-points): 17 s on 16 vCPUs (Intel Xeon)."]}}